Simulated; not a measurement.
{"material": "ScIn₃ on SiGe(110)", "family": "metallic compounds on silicon and germanium", "design": {"semiconductor": "SiGe", "face": "(110)", "contact": "ScIn3"}, "name": "ScIn₃ on SiGe(110)", "semiconductor": "SiGe", "semiconductor_face": "(110)", "contact": "ScIn3", "contact_structure": "relaxed from COD 1539387", "contact_space_group": "Pm-3m", "spin": "none, so any magnetic order is left out", "terminating_element": null, "segregated_element": null, "method": "Periodic cells of alternating semiconductor and contact, each with two interfaces and its own orientation of the contact, which takes the strain. The learned potential PET-MAD chose each cell's endings and arrangement. Our DFT code then relaxed all but the semiconductor's middle in r²SCAN (PAW, 480 eV). A barrier joins r²SCAN's Fermi level to the bulk's HSE06 band edges through the electrostatic potential in that middle, with spin–orbit coupling in the valence edge. It and the interface energy are means of the cell's two interfaces. The interface energy is against the bulk semiconductor and the strained contact, whose strain energy is the learned potential's, at the chemical potentials given, which are in the middle of any range that is left free, and against the pure element for any added atoms. That with no reservoir has each cell at the potentials that favour it least, of those that the two crystals allow. A relaxation has settled once its forces are under 0.12 eV/Å and the next step promises under 0.03 eV, or once they are under 0.35 eV/Å and two steps have gained under 0.03 eV.", "check_against_measurements": {"summary": "This method failed its comparison with measurements on such contacts. Against published barriers of 12 compound contacts on Si and Ge, half of them sputtered nitrides and most with one reading, it was 0.30 eV off (root mean square). The difference between two contacts was 0.36 eV off, which is worse than the 0.26 eV of predicting none, and had the right sign in only 7 of 18 pairs that differ by 0.2 eV or more. Three of the nitrides, including the worst miss, had an amorphous layer at the interface, which the calculation lacks, but it fails without them too. SiGe and interface energies are unchecked. So these values are this method's, and aren't known to be a real contact's.", "properties": {}}, "notes": ["with one cell, the barrier is that of the arrangement found, and another search could give a different one", "every interface is clean and at 0 K; the search lets the outer 3 to 4 Å of each crystal mix, which for a reactive metal can take up most or all of the contact, as that may be only 11 Å thick", "the search is short and can miss the lowest arrangement, and the barriers have no image lowering or band bending", "the k-mesh is shifted to leave out the zone's centre, so states at a band's very edge aren't sampled; a negative barrier means that the Fermi level lies in the band, and its size is rough", "VASP supplied the band edges' small steps from the k-mesh to the true extrema, and the spin–orbit shift", "SiGe is an ordered crystal, which stands for the alloy with equal parts"], "electron_barrier_eV": 0.54, "hole_barrier_eV": 0.49, "hse06_band_gap_eV": 1.03, "interface_energy_J_per_m2": 0.59, "interface_energy_with_no_reservoir_J_per_m2": 1.01, "values_are": "means over the cells", "cells_without_a_result": 0, "barrier_standard_error_eV": 0.14, "barrier_standard_error_is": "from the 0.14 eV by which such a contact's cells usually scatter", "chemical_potentials_against_the_elements_eV": {"Si": 0.01, "Ge": 0.01, "Sc": -0.83, "In": -0.27}, "cells": [{"contact_face": "(110)", "contact_strains_percent": [0.9, 0.9], "area_angstrom2": 87.0, "formula": "Ge52In38Sc18Si52", "electron_barrier_eV": 0.54, "hole_barrier_eV": 0.49, "interface_energy_J_per_m2": 0.59, "rough_electron_barriers_at_the_semiconductors_upper_and_lower_faces_from_the_field_in_its_middle_eV": [0.62, 0.46], "k_mesh": [4, 2, 1], "largest_force_eV_per_angstrom": 0.118, "relaxation_settled": true, "thickest_mixed_layer_angstrom": 0.0, "contact_atoms": 56, "contact_atoms_over_3.6_angstrom_from_the_semiconductors": 41, "structure_from_the_learned_potential": {"lattice_angstrom": [[7.841, 0.0, 0.0], [0.0, 11.089, 0.0], [3.469, 2.011, 40.562]], "species": ["In", "In", "In", "Sc", "Sc", "Sc", "In", "In", "In", "In", "In", "In", "Sc", "In", "Sc", "Sc", "In", "Sc", "Sc", "Si", "Ge", "Si", "Si", "Ge", "Si", "Ge", "Ge", "Si", "Ge", "Ge", "Ge", "Ge", "Si", "Si", "Si", "Si", "Si", "Si", "Si", "Ge", "Ge", "Ge", "Ge", "Si", "Si", "Si", "Si", "Ge", "Ge", "Ge", "Ge", "Si", "Si", "Si", "Si", "Ge", "Ge", "Ge", "Ge", "Si", "Si", "Si", "Si", "Ge", "Ge", "Ge", "Ge", "Si", "Si", "Si", "Si", "Ge", "Ge", "Ge", "Ge", "Si", "Si", "Si", "Si", "Ge", "Ge", "Ge", "Ge", "Si", "Si", "Si", "Si", "Ge", "Ge", "Ge", "Ge", "Si", "Si", "Si", "Si", "Ge", "Ge", "Ge", "Ge", "Ge", "Ge", "Si", "Ge", "Ge", "Si", "Si", "Si", "Si", "Ge", "Si", "Ge", "Si", "Si", "Ge", "Ge", "Ge", "Ge", "Si", "Si", "Ge", "Si", "Ge", "Si", "Sc", "In", "Sc", "In", "Sc", "In", "Sc", "In", "In", "In", "In", "In", "In", "Sc", "Sc", "Sc", "In", "In", "In", "In", "In", "In", "In", "In", "In", "Sc", "Sc", "Sc", "In", "In", "In", "In", "In", "In", "In", "In", "In"], "cartesian_positions_angstrom": [[3.266, 9.624, -17.086], [5.921, 5.855, -17.066], [0.606, 2.179, -17.032], [0.732, 7.787, -17.172], [3.208, 3.951, -17.084], [5.856, 0.359, -16.918], [5.95, 8.63, -15.562], [0.702, 4.982, -15.561], [3.35, 6.592, -15.52], [5.628, 3.174, -15.403], [0.685, 10.565, -15.256], [3.176, 1.318, -15.112], [3.457, 9.218, -14.135], [0.548, 7.741, -14.136], [0.321, 2.491, -14.017], [5.907, 5.876, -13.846], [5.932, 0.302, -13.658], [2.17, 5.666, -12.872], [1.742, 0.102, -12.342], [2.095, 2.842, -11.986], [4.223, 4.176, -11.973], [6.047, 2.584, -11.946], [5.742, 8.021, -11.934], [7.801, 4.296, -11.854], [1.891, 8.344, -11.823], [7.534, 9.631, -11.756], [4.068, 9.782, -11.651], [3.949, 5.441, -9.89], [1.972, 6.865, -9.86], [1.973, 1.489, -9.849], [5.837, 6.906, -9.803], [5.94, 1.454, -9.806], [7.804, 5.522, -9.805], [7.829, 11.087, -9.811], [3.963, 0.083, -9.745], [1.988, 8.288, -7.896], [5.887, 8.318, -7.867], [5.879, 2.79, -7.832], [1.944, 2.776, -7.827], [3.906, 4.151, -7.856], [0.032, 9.684, -7.855], [3.928, 9.708, -7.833], [7.836, 4.168, -7.822], [0.001, -0.016, -5.888], [0.002, 5.56, -5.874], [3.922, -0.002, -5.874], [3.923, 5.545, -5.892], [5.882, 6.943, -5.891], [5.886, 1.382, -5.885], [1.97, 6.937, -5.895], [1.957, 1.371, -5.878], [1.96, 2.772, -3.921], [1.96, 8.317, -3.921], [5.881, 2.772, -3.921], [5.881, 8.317, -3.921], [0.0, 9.703, -3.921], [0.0, 4.158, -3.921], [3.921, 9.703, -3.921], [3.921, 4.158, -3.921], [3.921, 5.545, -1.96], [3.921, 0.0, -1.96], [0.0, 5.545, -1.96], [0.0, 0.0, -1.96], [1.96, 1.386, -1.96], [1.96, 6.931, -1.96], [5.881, 1.386, -1.96], [5.881, 6.931, -1.96], [5.881, 8.317, 0.0], [5.881, 2.772, 0.0], [1.96, 8.317, 0.0], [1.96, 2.772, 0.0], [3.921, 4.158, 0.0], [3.921, 9.703, 0.0], [0.0, 4.158, 0.0], [0.0, 9.703, 0.0], [0.0, 0.0, 1.96], [0.0, 5.545, 1.96], [3.921, 0.0, 1.96], [3.921, 5.545, 1.96], [5.881, 6.931, 1.96], [5.881, 1.386, 1.96], [1.96, 6.931, 1.96], [1.96, 1.386, 1.96], [1.96, 2.772, 3.921], [1.96, 8.317, 3.921], [5.881, 2.772, 3.921], [5.881, 8.317, 3.921], [0.0, 9.703, 3.921], [0.0, 4.158, 3.921], [3.921, 9.703, 3.921], [3.921, 4.158, 3.921], [3.916, 5.547, 5.87], [3.912, 0.001, 5.885], [-0.004, 5.539, 5.883], [-0.004, -0.008, 5.898], [1.955, 1.383, 5.891], [1.956, 6.932, 5.88], [5.878, 1.381, 5.891], [5.88, 6.936, 5.886], [3.91, 4.116, 7.795], [-0.004, 4.129, 7.826], [5.869, 8.346, 7.836], [3.906, 9.727, 7.866], [0.003, 9.711, 7.879], [1.958, 8.314, 7.844], [5.882, 2.742, 7.876], [1.944, 2.726, 7.892], [3.928, 5.541, 9.723], [5.904, 6.939, 9.765], [7.793, 5.492, 9.783], [1.896, 6.905, 9.791], [3.934, 11.136, 9.829], [7.819, 11.054, 9.887], [5.9, 1.408, 9.885], [1.922, 1.376, 9.912], [3.984, 4.112, 11.631], [3.996, 9.629, 11.682], [1.865, 8.374, 11.726], [1.907, 2.929, 11.787], [7.699, 4.24, 11.809], [6.066, 8.207, 11.836], [7.786, 9.887, 12.009], [5.916, 2.597, 11.996], [3.892, 6.784, 12.361], [6.732, 6.037, 13.772], [6.642, 0.566, 14.034], [1.568, 2.151, 14.232], [4.212, 3.988, 14.268], [3.973, 9.864, 14.303], [1.366, 7.946, 14.359], [4.115, 6.912, 15.459], [1.522, 5.081, 15.453], [6.614, 8.843, 15.572], [6.808, 3.274, 15.608], [1.392, 10.659, 15.666], [4.14, 1.392, 15.736], [6.775, 6.063, 17.095], [1.525, 2.383, 17.284], [4.097, 9.701, 17.305], [6.722, 0.525, 17.267], [4.14, 4.232, 17.291], [1.535, 7.844, 17.313], [4.156, 6.948, 18.759], [6.739, 3.288, 18.8], [1.498, 10.675, 18.79], [6.746, 8.809, 18.746], [1.505, 5.116, 18.777], [4.115, 1.438, 18.834], [1.529, 7.897, 20.377], [4.131, 4.198, 20.396], [6.736, 0.499, 20.382], [4.14, 9.75, 20.361], [6.759, 6.049, 20.343], [1.495, 2.358, 20.417], [1.492, 5.106, 21.972], [4.11, 1.464, 22.011], [6.781, 8.808, 21.929], [4.126, 6.957, 21.909], [6.714, 3.264, 22.012], [1.518, 10.681, 21.941]]}, "structure_relaxed_in_r2scan": {"lattice_angstrom": [[7.841, 0.0, 0.0], [0.0, 11.089, 0.0], [3.433, 1.984, 40.606]], "species": ["In", "In", "In", "Sc", "Sc", "Sc", "In", "In", "In", "In", "In", "In", "Sc", "In", "Sc", "Sc", "In", "Sc", "Sc", "Si", "Ge", "Si", "Si", "Ge", "Si", "Ge", "Ge", "Si", "Ge", "Ge", "Ge", "Ge", "Si", "Si", "Si", "Si", "Si", "Si", "Si", "Ge", "Ge", "Ge", "Ge", "Si", "Si", "Si", "Si", "Ge", "Ge", "Ge", "Ge", "Si", "Si", "Si", "Si", "Ge", "Ge", "Ge", "Ge", "Si", "Si", "Si", "Si", "Ge", "Ge", "Ge", "Ge", "Si", "Si", "Si", "Si", "Ge", "Ge", "Ge", "Ge", "Si", "Si", "Si", "Si", "Ge", "Ge", "Ge", "Ge", "Si", "Si", "Si", "Si", "Ge", "Ge", "Ge", "Ge", "Si", "Si", "Si", "Si", "Ge", "Ge", "Ge", "Ge", "Ge", "Ge", "Si", "Ge", "Ge", "Si", "Si", "Si", "Si", "Ge", "Si", "Ge", "Si", "Si", "Ge", "Ge", "Ge", "Ge", "Si", "Si", "Ge", "Si", "Ge", "Si", "Sc", "In", "Sc", "In", "Sc", "In", "Sc", "In", "In", "In", "In", "In", "In", "Sc", "Sc", "Sc", "In", "In", "In", "In", "In", "In", "In", "In", "In", "Sc", "Sc", "Sc", "In", "In", "In", "In", "In", "In", "In", "In", "In"], "cartesian_positions_angstrom": [[3.322, 9.648, -17.128], [5.96, 5.864, -17.089], [0.643, 2.241, -17.085], [0.742, 7.824, -17.177], [3.25, 3.988, -17.106], [5.928, 0.348, -16.958], [6.014, 8.647, -15.569], [0.726, 5.026, -15.579], [3.372, 6.599, -15.486], [5.647, 3.2, -15.388], [0.766, 10.619, -15.328], [3.237, 1.382, -15.142], [3.561, 9.3, -14.203], [0.674, 7.864, -14.139], [0.354, 2.536, -14.073], [5.994, 5.947, -13.924], [6.037, 0.325, -13.711], [2.093, 5.652, -12.867], [1.672, 0.087, -12.394], [2.014, 2.828, -11.92], [4.186, 4.176, -11.993], [6.012, 2.578, -11.946], [5.721, 8.007, -11.935], [7.735, 4.297, -11.85], [1.879, 8.315, -11.773], [7.518, 9.602, -11.709], [3.975, 9.748, -11.657], [3.947, 5.407, -9.872], [1.964, 6.838, -9.833], [1.949, 1.481, -9.829], [5.811, 6.902, -9.8], [5.903, 1.439, -9.815], [7.782, 5.516, -9.788], [7.804, 11.091, -9.794], [3.928, 0.066, -9.746], [1.978, 8.284, -7.875], [5.878, 8.316, -7.868], [5.869, 2.774, -7.83], [1.938, 2.779, -7.809], [3.901, 4.142, -7.842], [0.027, 9.685, -7.854], [3.914, 9.707, -7.834], [7.824, 4.157, -7.82], [0.002, -0.02, -5.885], [-0.004, 5.553, -5.875], [3.916, -0.005, -5.873], [3.921, 5.541, -5.889], [5.876, 6.943, -5.891], [5.883, 1.376, -5.884], [1.964, 6.926, -5.888], [1.951, 1.369, -5.873], [1.96, 2.772, -3.921], [1.96, 8.317, -3.921], [5.881, 2.772, -3.921], [5.881, 8.317, -3.921], [0.0, 9.703, -3.921], [0.0, 4.158, -3.921], [3.921, 9.703, -3.921], [3.921, 4.158, -3.921], [3.921, 5.545, -1.96], [3.921, 0.0, -1.96], [0.0, 5.545, -1.96], [0.0, 0.0, -1.96], [1.96, 1.386, -1.96], [1.96, 6.931, -1.96], [5.881, 1.386, -1.96], [5.881, 6.931, -1.96], [5.881, 8.317, 0.0], [5.881, 2.772, 0.0], [1.96, 8.317, 0.0], [1.96, 2.772, 0.0], [3.921, 4.158, 0.0], [3.921, 9.703, 0.0], [0.0, 4.158, 0.0], [0.0, 9.703, 0.0], [0.0, 0.0, 1.96], [0.0, 5.545, 1.96], [3.921, 0.0, 1.96], [3.921, 5.545, 1.96], [5.881, 6.931, 1.96], [5.881, 1.386, 1.96], [1.96, 6.931, 1.96], [1.96, 1.386, 1.96], [1.96, 2.772, 3.921], [1.96, 8.317, 3.921], [5.881, 2.772, 3.921], [5.881, 8.317, 3.921], [0.0, 9.703, 3.921], [0.0, 4.158, 3.921], [3.921, 9.703, 3.921], [3.921, 4.158, 3.921], [3.917, 5.543, 5.871], [3.912, -0.004, 5.886], [-0.002, 5.536, 5.885], [-0.001, -0.011, 5.895], [1.956, 1.381, 5.891], [1.957, 6.925, 5.874], [5.876, 1.377, 5.888], [5.878, 6.932, 5.883], [3.907, 4.113, 7.796], [-0.003, 4.12, 7.822], [5.866, 8.346, 7.824], [3.902, 9.723, 7.867], [0.007, 9.7, 7.869], [1.964, 8.304, 7.834], [5.881, 2.74, 7.868], [1.946, 2.725, 7.891], [3.938, 5.517, 9.728], [5.9, 6.936, 9.747], [7.789, 5.48, 9.778], [1.896, 6.887, 9.773], [3.931, 11.128, 9.834], [7.82, 11.046, 9.86], [5.897, 1.402, 9.87], [1.916, 1.379, 9.915], [4.011, 4.088, 11.66], [3.982, 9.595, 11.682], [1.848, 8.364, 11.67], [1.897, 2.932, 11.795], [7.69, 4.247, 11.811], [6.056, 8.204, 11.793], [7.771, 9.901, 12.007], [5.945, 2.564, 11.996], [3.882, 6.764, 12.392], [6.707, 6.026, 13.768], [6.698, 0.598, 14.103], [1.558, 2.218, 14.262], [4.193, 4.045, 14.308], [4.082, 9.91, 14.287], [1.419, 8.024, 14.318], [4.127, 6.976, 15.489], [1.488, 5.13, 15.412], [6.675, 8.833, 15.567], [6.793, 3.308, 15.594], [1.45, 10.696, 15.657], [4.148, 1.425, 15.712], [6.74, 6.064, 17.154], [1.535, 2.407, 17.288], [4.106, 9.71, 17.292], [6.736, 0.527, 17.254], [4.125, 4.252, 17.298], [1.525, 7.851, 17.29], [4.134, 6.96, 18.789], [6.74, 3.282, 18.796], [1.502, 10.665, 18.78], [6.753, 8.828, 18.759], [1.505, 5.143, 18.766], [4.133, 1.445, 18.814], [1.521, 7.89, 20.391], [4.115, 4.209, 20.395], [6.747, 0.505, 20.384], [4.136, 9.752, 20.36], [6.769, 6.043, 20.359], [1.498, 2.365, 20.413], [1.485, 5.102, 22.008], [4.132, 1.466, 21.977], [6.759, 8.826, 21.966], [4.136, 6.964, 21.912], [6.725, 3.262, 22.032], [1.529, 10.671, 21.949]]}}], "notes_on_the_results": {"notes": ["the search could add or remove atoms at the chemical potentials given, as if from a reservoir, and the interface energy includes what that gained; had the two crystals been their only source, with pure elements left over, the same cells would give 1.01 J/m², or less if those elements reacted in turn"]}, "run_times": ["structure search with the learned potential PET-MAD, 2 runs (113 to 160 atoms): 643 to 837 s each on 16 vCPUs (AMD EPYC).", "r²SCAN relaxation in our DFT code (160 atoms): 164 s on 16 vCPUs (Intel Xeon).", "r²SCAN single point in our DFT code (160 atoms): 970 s on 16 vCPUs (Intel Xeon)."]}